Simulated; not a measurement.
{"formula": "Cu2MgO4", "space_group": "R3m", "property": "orbital make-up of the electronic states", "method": {"name": "r²SCAN, with Löwdin's projections of the states", "program": "our DFT code", "known_error": "In our tests on 61 crystals, our DFT code and VASP agreed within 0.05 eV on a centre and 1 point on a share nine times in ten, but another choice of orbitals often changes a share by 10 to 60% of itself, and typically moves a centre by 0.1 eV, or by 0.3 for an early metal's d and 0.7 for a metal's p."}, "notes": ["Our DFT code projects the states on free atoms' orbitals, made orthogonal by Löwdin's method, and our own script averages over energy, so counts and shares are approximate.", "A shell's centre is the mean energy of the middle 80% of its filled states, over all its element's atoms, and its marks are the means around their 10% and 90% points. Its count includes its share of the bonds, so a formally empty shell has one too.", "What a shell has below the lowest energy that is counted, as in the 2s bands of N, O and F, is left out, so its count can be short.", "Energies are from the Fermi level, and states are counted down to −12 eV. A shell may have gaps between its marks, so its centre is a mean and needn't be a level. Weight in a distant band can pull a mark far out, and the centre too.", "Densities of states are of both spins, and are converged to about 5%, except beside narrow peaks and in dips. Those at the Fermi level are averaged over about 0.1 eV, so beside a steep edge they take in its tail.", "The rest of the states lies in shells that aren't named, such as most elements' outer s, or in no orbital, as between the atoms. Most metals' empty p shells aren't projected on, so their neighbours' counts and shares take in part of that weight.", "The remaining notes are on the crystal's structure and ground state.", "Without a U, r²SCAN can turn an insulating oxide or halide with moments into a metal.", "r²SCAN can give a metal moments that are too large, or that the real one lacks, and can choose the wrong order."], "caution": "The crystal's structure or ground state is in some doubt; see the notes after the results.", "structure": {"cell": {"a": 5.854, "c": 14.271}, "sites": [["Cu", "3a", 0, 0, 0], ["Cu", "9b", 0.165, 0.835, 0.4535], ["Mg", "3a", 0, 0, 0.2377], ["Mg", "3a", 0, 0, 0.6191], ["O", "3a", 0, 0, 0.3781], ["O", "3a", 0, 0, 0.864], ["O", "9b", 0.1559, 0.8441, 0.7108], ["O", "9b", 0.181, 0.819, 0.1957]], "relaxed_in": "r²SCAN", "starting_structure": "a calculated one from the Materials Project"}, "values": {"filled_shells": {"Cu 3d": {"electrons_per_atom": 8.9, "centre_eV": -3.58, "lower_mark_eV": -5.8, "upper_mark_eV": -1.3}, "O 2p": {"electrons_per_atom": 5.1, "centre_eV": -3.23, "lower_mark_eV": -5.9, "upper_mark_eV": -0.8}}, "states_at_the_fermi_level_per_eV_per_atom": 0.23, "mean_states_per_eV_per_atom_in_ranges_from_the_fermi_level": {"−1.5 to 0 eV": 0.64, "−0.3 to 0 eV": 0.37, "0 to 0.3 eV": 0.25, "0 to 1.5 eV": 0.37}, "shares_at_the_fermi_level_percent": {"O 2p": 61, "Cu 3d": 36, "the rest": 3}, "states_at_the_fermi_level_per_eV_per_atom_of_its_element": {"Cu 3d": 0.29, "O 2p": 0.24}}, "ground_state": {"method": "r²SCAN", "program": "our DFT code", "energy_above_hull_meV_per_atom": 74, "magnetic_order": "antiferromagnetic"}, "notes_on_the_results": {"notes": ["Within 1.5 eV of the Fermi level the density of states, per eV and atom and averaged over about 0.1 eV, is highest (1.01) at −1.05 eV. Within 1.5 eV of the Fermi level it is lowest (0.18) at +0.60 eV.", "The remaining notes are on the crystal's structure and ground state.", "Another structure of this formula, one from the Materials Project in space group I4_1/a, lies 62 meV per atom below the crystal.", "In its magnetic order, a distortion strains the crystal by up to 1.5% and shifts atoms by up to 0.05 Å, which is averaged out in the structure that is given."]}, "run_times": {"this_property": ["Our DFT code, r²SCAN single point with density of states (28 atoms, 180 k-points, 1,152-point k-mesh for the density of states, spin-polarised): 12 min on 16 vCPUs (AMD EPYC)."]}}